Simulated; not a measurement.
{"formula": "InGa3Bi", "space_group": "C2/m", "property": "electric field gradients and quadrupole couplings", "method": {"name": "r²SCAN", "program": "dft", "known_error": "In our tests on 74 crystals, 83 quadrupole couplings of various elements lay typically 10% from the measured ones, and within 25% four times in five, though small ones can be far off."}, "notes": ["The gradients are for atoms at rest. Vzz is the tensor's principal value of largest size. A coupling is the size of eQVzz/h, for the isotope's tabulated quadrupole moment Q (Stone, IAEA, INDC(NDS)-0833, 2021, and for Bi arXiv:2503.19488). A site's number counts its element's sites in the structure's order. The gradients are calculated with harder PAW data than usual, which can change the gradients at elements other than Bi by about a tenth.", "Spin–orbit coupling is left out, which can move the gradients at and beside In and Bi. In our tests it moved some heavy elements' by next to nothing, and Bi's in Bi₂Se₃ by over half."], "caution": "Some of these results are doubtful; see the notes after them.", "structure": {"cell": {"a": 16.373, "b": 4.609, "c": 6.666, "beta": 109.05}, "sites": [["In", "4i", 0.0766, 0, 0.3818], ["Ga", "4i", 0.1713, 0, 0.0528], ["Ga", "4i", 0.2467, 0, 0.7696], ["Ga", "4i", 0.3052, 0, 0.4427], ["Bi", "4i", 0.4402, 0, 0.1372]], "relaxed_in": "r²SCAN", "starting_structure": "a calculated one from the Alexandria database"}, "values": {"sites": {"In": {"Vzz_1e21_V_per_m2": 7.63, "asymmetry": 0.04, "isotope": "115In", "quadrupole_coupling_size_MHz": 143, "highest_NQR_line_MHz": 23.7}, "Ga1": {"Vzz_1e21_V_per_m2": -2.3, "asymmetry": 0.4, "isotope": "69Ga", "quadrupole_coupling_size_MHz": 9.51, "highest_NQR_line_MHz": 4.88}, "Ga2": {"Vzz_1e21_V_per_m2": 7.88, "asymmetry": 0.81, "isotope": "69Ga", "quadrupole_coupling_size_MHz": 32.6, "highest_NQR_line_MHz": 18.0}, "Ga3": {"Vzz_1e21_V_per_m2": 3.48, "asymmetry": 0.05, "isotope": "69Ga", "quadrupole_coupling_size_MHz": 14.4, "highest_NQR_line_MHz": 7.19}, "Bi": {"Vzz_1e21_V_per_m2": -12.2, "asymmetry": 0.07, "Vzz_axis": "along b", "isotope": "209Bi", "quadrupole_coupling_size_MHz": 124, "highest_NQR_line_MHz": 20.7}}}, "ground_state": {"method": "r²SCAN", "program": "dft", "energy_above_hull_meV_per_atom": 136, "magnetic_order": "none"}, "notes_on_the_results": {"notes": ["By Löwdin's projections, Bi's p orbital along the axis of Vzz holds 1.02 electrons, and the two across it 0.97 each on average. These counts move charge from anions to cations, so they compare only between sites with like neighbours, and to about 0.03 electron. In our tests an imbalance of under 0.2 electron followed the gradient poorly.", "At In, Ga1, Ga2 and Ga3, a coarser mesh of k-points may change the gradient by up to a quarter, or by 0.04 × 10²¹ V/m² where it is small.", "Where the asymmetry is near 1, Vzz's sign and axis say little.", "The remaining notes are on the crystal's structure and ground state.", "The crystal's relaxation moved far from the starting structure."]}, "run_times": {"this_property": ["r²SCAN single point with electric field gradients, 2 runs (10 atoms, 800 eV cutoff): 56 s (800 k-points) and 2.4 min (1,760 k-points) on 16 vCPUs (AMD EPYC).", "r²SCAN single point (10 atoms, 432 k-points): 21 s on 16 vCPUs (AMD EPYC).", "Together these used 58 vCPU-minutes."]}}